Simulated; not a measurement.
{"material": "amorphous Ta₈₆Zr₁₄ oxide", "family": "amorphous high-κ oxides", "design": {"base": "Ta", "second": "Zr", "second_percent": 14, "third": null, "third_percent": 0, "fourth": null, "fourth_percent": 0, "nitrogen": 0}, "nominal_atomic_percent": {"O": 70.85, "Ta": 25.07, "Zr": 4.08}, "method": "The learned potential PET-MAD-S 1.6 cooled 6 melts of about 100 atoms (starting temperature 4200 to 4400 K) at 91 to 97 K/ps, with its pressure corrected to DFT's, to 45% of their starting temperature, and then to 300 K in a few ps. r²SCAN+rVV10 then relaxed each glass's atoms and volume at 0 K. Springs kept the hot anions from pairing. So fast a quench leaves more disorder than a real glass has, and the composition may really crystallise or unmix. VASP then calculated the cells in r²SCAN+rVV10 at one k-point, without spin. A cell counts as relaxed if no force is over 0.15 eV/Å. A learned potential proposes how the ions follow a strain or a field, and directions in which it slides are pinned. That can leave one cell's modulus a fifth too high. The moduli are Voigt's averages, an upper bound. Neighbours are counted within 1.32 times the cation's usual distance to its three nearest anions, and their means are over the cations. The mean bond length averages each kind of bond's median. The formation energy is from the elements' crystals and molecules, whose runs had their own cutoff and k-meshes, with no correction. The electrons' responses are plain r²SCAN's. The spectrum is of independent electrons on a finer mesh, with the empty bands raised by HSE06's shift. Tauc's line is fitted where α is 30,000 to 200,000 per cm, and no gap is given where it ends well below the cells' lowest transitions. The index is at 633 nm, from ε∞ in a finite field, with that spectrum's dispersion.", "check_against_measurements": {"summary": "Against measurements on dense films and bulk glasses of oxides and oxynitrides, this method's mean error, and its root-mean-square error in a change, were: density 1% low and 5% (45 cases); Young's modulus 18% low and 21% (29 cases); index 1% high and 3% (34 cases); dielectric constant κ 3% low and 37% (76 cases); Tauc gap 13% low and 23% (31 cases, and 1 with no value). Over amorphous materials of all sorts, they were 1% high and 2% for 50 bond lengths, and 1% high and 13% for 53 coordination numbers. No formation energy or thermal conductivity was compared.", "properties": {"density": {"bar": "met", "least_change_taken_as_resolved": "12%"}, "Young's modulus": {"bar": "missed, with an error in a change of 21% (23% among films), against a bar of 11% and 64% for predicting no change", "least_change_taken_as_resolved": "26%"}, "refractive index": {"bar": "missed, with an error in a change of 4.1% among films, against a bar of 3.5% and 19% for predicting no change", "least_change_taken_as_resolved": "7%"}, "dielectric constant κ": {"bar": "missed, with an error in a change of 37% (45% among films), against a bar of 15% and 90% for predicting no change", "least_change_taken_as_resolved": "57%"}, "Tauc gap": {"bar": "missed, with an error in a change of 23%, against a bar of 9% and 39% for predicting no change", "least_change_taken_as_resolved": "26%"}, "mean bond length": {"bar": "missed, with an error in a change of 2.7% among films, against a bar of 2% and 22% for predicting no change", "least_change_taken_as_resolved": "4%"}, "mean coordination number": {"bar": "missed, with an error in a change of 13% (15% among films), against a bar of 10% and 69% for predicting no change", "least_change_taken_as_resolved": "17%"}}}, "density_g_per_cm3": {"mean": 7.317, "standard_error": 0.066, "cells": 6}, "youngs_modulus_gpa": {"mean": 96.227, "standard_error": 6.459, "cells": 5}, "refractive_index": {"mean": 2.117, "standard_error": 0.011, "cells": 4}, "static_dielectric_constant": {"mean": 19.623, "standard_error": 0.685, "cells": 4}, "tauc_gap_ev": {"mean": 4.705, "standard_error": 0.028, "cells": 4}, "mean_coordination": {"mean": 5.69, "standard_error": 0.072, "cells": 6}, "mean_bond_length_angstrom": {"mean": 1.979, "standard_error": 0.004, "cells": 6}, "formation_energy_ev_per_atom": {"mean": -3.098, "standard_error": 0.002, "cells": 6}, "reuss_lower_bound_on_youngs_modulus_gpa": 80.274, "neighbours": {"O": {"Ta": {"number": 1.976, "median_distance_angstrom": 1.953}, "Zr": {"number": 0.364, "median_distance_angstrom": 2.121}}, "Ta": {"O": {"number": 5.573, "median_distance_angstrom": 1.953}}, "Zr": {"O": {"number": 6.417, "median_distance_angstrom": 2.121}}}, "spectrum": {"note": "Near and below the gap it includes the defect states that so fast a quench leaves.", "photon_energy_ev": [3.7, 4.2, 4.7, 5.2, 5.7, 6.2, 6.7, 7.2, 7.7], "epsilon_2": [0.0, 0.0, 0.056, 0.733, 2.689, 4.883, 5.854, 5.801, 5.249]}, "notes_on_the_results": {"remarks": ["Cell 4 gave no elastic constants. They came out unstable, which this method's noise can cause.", "HSE06's highest filled and lowest empty levels at Γ, which may be a defect's, lie 4.54, 4.50, 4.76, 4.68 eV apart in the cells. It puts the six levels on each side of the gap 1.06 eV further apart, on average, than r²SCAN does.", "Tauc's line is fitted to the cells' mean r²SCAN spectrum of independent electrons, raised by that much, where α is 30,000 to 200,000 cm⁻¹. α first reaches 10,000 cm⁻¹ at 4.85 eV and 100,000 cm⁻¹ at 5.30 eV.", "The cells' own indices are 2.147, 2.113, 2.111, 2.096, and those cells' mean density is 7.311 g/cm³."]}, "run_times": ["melt and quench on the learned potential PET-MAD-S 1.6 (with VASP's single points, to correct its pressure), 6 runs (96 to 103 atoms): 4,244 to 11,401 s each on 4 vCPUs (AMD EPYC, Intel Xeon).", "r²SCAN+rVV10 relaxation in VASP, 6 runs (96 to 103 atoms): 446 to 4,885 s each on 16 vCPUs (AMD EPYC).", "r²SCAN response to a field in VASP, 4 runs (96 to 103 atoms): 1,501 to 3,573 s each on 16 vCPUs (AMD EPYC, Intel Xeon).", "r²SCAN+rVV10 force constants in VASP, 4 runs (96 to 103 atoms): 532 to 1,486 s each on 16 vCPUs (AMD EPYC, Intel Xeon).", "r²SCAN+rVV10 elastic constants in VASP, 5 runs (96 to 103 atoms): 953 to 1,668 s each on 16 vCPUs (AMD EPYC).", "HSE06 levels in VASP, 4 runs (96 to 103 atoms): 275 to 493 s each on 16 vCPUs (AMD EPYC, Intel Xeon).", "r²SCAN optical spectrum in VASP, 4 runs (96 to 103 atoms): 546 to 1,001 s each on 16 vCPUs (AMD EPYC, Intel Xeon).", "r²SCAN response to a field in VASP (again, by damped steps, as the Born charges had missed their sum rule) (103 atoms): 3,042 s on 16 vCPUs (AMD EPYC).", "r²SCAN+rVV10 elastic constants in VASP, with no result: 953 s on 16 vCPUs (Intel Xeon)."]}